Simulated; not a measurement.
{"formula": "CaTiSiO5", "space_group": "C2/c", "property": "dielectric response", "method": {"name": "r²SCAN perturbation theory, at 0 K", "program": "dft", "known_error": "In our tests against measurements, in r²SCAN, electronic permittivities under 5, in transition metals' compounds, were typically 10% off (4 crystals), and static ones over 40 were from 6 to 130% too high, the largest worst (8, mostly measured at room temperature)."}, "notes": ["The indices and the reflectance, at normal incidence, hold well below the gap and above the vibrations, and the polarisability is by Clausius and Mossotti's relation. A single permittivity is a mean over directions, and the single index and the reflectance follow from the mean electronic permittivity. The principal indices are listed lowest first, and the birefringence is their spread.", "Tensors have x along a and y in the plane of a and b, and a Born tensor is that of the atom at its site's listed position, with a row for each direction of the field. An element's sites are numbered in the structure's order.", "The listed frequencies are harmonic, at Γ and transverse, with each degenerate set given once. Stability away from Γ wasn't calculated.", "The remaining notes are on the crystal's structure and ground state.", "A measured crystal that otherwise matches it is reported with a distortion to a lower symmetry, which the calculated one lacks.", "In a wide-gap oxide of Ti, V, Nb, Ta, Mo or W, the gap in r²SCAN is typically 0 to 15% below the measured edge of absorption, by our tests."], "structure": {"cell": {"a": 6.574, "b": 8.697, "c": 7.038, "beta": 113.81}, "sites": [["Ca", "4e", 0, 0.3296, 0.25], ["Ti", "4a", 0, 0, 0], ["Si", "4e", 0, 0.681, 0.25], ["O", "4e", 0, 0.0702, 0.25], ["O", "8f", 0.1013, 0.2125, 0.6169], ["O", "8f", 0.1853, 0.4352, 0.9102]], "relaxed_in": "r²SCAN", "starting_structure": "a calculated one from the Materials Project"}, "values": {"static_permittivity": 74.4, "electronic_permittivity": 4.11, "ionic_permittivity": 70.3, "refractive_index": 2.03, "principal_refractive_indices": [1.952, 1.959, 2.165], "birefringence": 0.213, "reflectance_below_the_gap": 0.115, "electronic_polarisability_Å3_per_formula_unit": 11.2, "static_permittivity_tensor": [[53.2, 0, -69.3], [0, 13.4, 0], [-69.3, 0, 157]], "electronic_permittivity_tensor": [[3.91, 0, -0.28], [0, 3.84, 0], [-0.28, 0, 4.59]], "born_charges_e": [{"site": "Ca", "mean": 2.46, "tensor": [[2.48, 0, 0.13], [0, 2.72, 0], [0.19, 0, 2.2]]}, {"site": "Ti", "mean": 6.09, "tensor": [[5.59, -0.15, -1.39], [0.41, 4.76, 0.11], [-0.82, 1.29, 7.93]]}, {"site": "Si", "mean": 3.66, "tensor": [[3.42, 0, 0.84], [0, 4.07, 0], [-0.25, 0, 3.49]]}, {"site": "O1", "mean": -3.17, "tensor": [[-1.98, 0, 2.01], [0, -1.88, 0], [1.97, 0, -5.66]]}, {"site": "O2", "mean": -2.2, "tensor": [[-1.84, 0.24, 0.13], [0.16, -2.74, -0.73], [0.19, -0.72, -2.01]]}, {"site": "O3", "mean": -2.33, "tensor": [[-2.92, -0.65, -0.92], [-0.73, -2.09, -0.38], [-0.74, -0.43, -1.97]]}], "infrared_active_frequencies_cm-1": [83, 94, 167, 182, 221, 249, 263, 296, 306, 306, 327, 331, 357, 402, 459, 462, 490, 539, 553, 597, 845, 861, 882, 896], "permittivity_that_each_adds": [53.8, 3.61, 0.06, 2.71, 1.67, 0.4, 0.06, 0.69, 1.08, 1.98, 0.13, 1.23, 0.14, 0.25, 0.02, 1.53, 0.0, 0.0, 0.05, 0.07, 0.32, 0.19, 0.17, 0.1], "other_optical_frequencies_cm-1": [81, 145, 177, 199, 226, 291, 303, 318, 336, 356, 378, 425, 489, 536, 559, 570, 758, 865, 878, 916, 989], "highest_polar_longitudinal_frequency_cm-1": 1009}, "measured": ["Measured: refractive index 1.907 (sphene (titanite), at 589 nm, middle principal value).", "Measured: refractive index 1.8802 (titanite, single crystal, at 589 nm, least principal value).", "Measured on CaTiSiO5 (titanite (sphene), P21/c): size of the birefringence 0.13 (single crystal).", "Measured on CaTiSiO5 (sphene): size of the birefringence 0.134 (at 589 nm).", "Measured on CaSiTiO5 (P21/c): static permittivity 45 (298 K, at 1 MHz).", "Measured on CaTiSiO5 (titanite, P21/c): static permittivity 45."], "ground_state": {"method": "r²SCAN", "program": "dft", "energy_above_hull_meV_per_atom": 0, "magnetic_order": "none"}, "notes_on_the_results": {"notes": ["Of the 70.3 that the ions add to the mean permittivity, 53.8 comes from the vibration at 83 cm⁻¹ (kinetic energy 54% Ti, 28% O and 12% Ca). The polar vibrations' mean frequency, weighted by what each adds and taken over inverse squares, is 91 cm⁻¹.", "The lowest optical vibration's kinetic energy is 73% Ca and 25% O, and the highest one's 71% O and 28% Si.", "The structure's symmetry forbids piezoelectricity."]}, "run_times": {"this_property": ["r²SCAN DFPT Γ-point phonons, permittivity and Born charges with their ground state (16 atoms, 48 k-points, 48-point k-mesh for the density and further k-points of its own for the field's response): 27 s on 16 vCPUs (AMD EPYC).", "r²SCAN DFPT Γ-point phonons with their ground state (16 atoms, 245 k-points): 56 s on 16 vCPUs (AMD EPYC).", "Together these used 22 vCPU-minutes."]}}